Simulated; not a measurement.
{"formula": "Y6CoPd2", "space_group": "P2_1/c", "property": "orbital make-up of the electronic states", "method": {"name": "r²SCAN, with Löwdin's projections of the states", "program": "our DFT code", "known_error": "In our tests on 61 crystals, our DFT code and VASP agreed within 0.05 eV on a centre and 1 point on a share nine times in ten, but another choice of orbitals often changes a share by 10 to 60% of itself, and typically moves a centre by 0.1 eV, or by 0.3 for an early metal's d and 0.7 for a metal's p."}, "notes": ["Our DFT code projects the states on free atoms' orbitals, made orthogonal by Löwdin's method, and our own script averages over energy, so counts and shares are approximate.", "A shell's centre is the mean energy of the middle 80% of its filled states, over all its element's atoms, and its marks are the means around their 10% and 90% points. Its count includes its share of the bonds, so a formally empty shell has one too.", "Energies are from the Fermi level, and states are counted down to −12 eV, or −17 for Y 4d. A shell may have gaps between its marks, so its centre is a mean and needn't be a level. Weight in a distant band can pull a mark far out, and the centre too.", "Densities of states are of both spins, and are converged to about 5%, except beside narrow peaks and in dips. Those at the Fermi level are averaged over about 0.1 eV, so beside a steep edge they take in its tail.", "The rest of the states lies in shells that aren't named, such as most elements' outer s, or in no orbital, as between the atoms. Most metals' empty p shells aren't projected on, so their neighbours' counts and shares take in part of that weight.", "The d shell of Y is wide enough to take in part of the neighbours' states, so its weight in the filled states and at the Fermi level can be too high.", "The remaining notes are on the crystal's structure and ground state.", "r²SCAN puts the magnetic metals Cr, Fe and Co too low in energy beside many of their compounds, so one that has been made can seem unstable, most of all where that element is among its competing phases."], "structure": {"cell": {"a": 6.552, "b": 7.268, "c": 11.815, "beta": 123.08}, "sites": [["Y", "4e", 0.1088, 0.1829, 0.4354], ["Y", "4e", 0.2666, 0.6764, 0.4336], ["Y", "4e", 0.3911, 0.0362, 0.2485], ["Co", "2a", 0, 0, 0], ["Pd", "4e", 0.1932, 0.1132, 0.7471]], "relaxed_in": "r²SCAN", "starting_structure": "a calculated one from the Alexandria database"}, "values": {"filled_shells": {"Y 4d": {"electrons_per_atom": 2.0, "centre_eV": -1.69, "lower_mark_eV": -3.7, "upper_mark_eV": -0.2}, "Co 3d": {"electrons_per_atom": 8.0, "centre_eV": -1.84, "lower_mark_eV": -2.2, "upper_mark_eV": -1.4}, "Pd 4d": {"electrons_per_atom": 9.3, "centre_eV": -3.63, "lower_mark_eV": -3.9, "upper_mark_eV": -3.1}}, "states_at_the_fermi_level_per_eV_per_atom": 0.88, "mean_states_per_eV_per_atom_in_ranges_from_the_fermi_level": {"−1.5 to 0 eV": 0.63, "−0.3 to 0 eV": 0.82, "0 to 0.3 eV": 1.1, "0 to 1.5 eV": 1.2}, "shares_at_the_fermi_level_percent": {"Y 4d": 74, "Co 3d": 5, "Pd 4d": 3, "the rest": 19}, "states_at_the_fermi_level_per_eV_per_atom_of_its_element": {"Y 4d": 0.98, "Co 3d": 0.36, "Pd 4d": 0.1}}, "ground_state": {"method": "r²SCAN", "program": "our DFT code", "energy_above_hull_meV_per_atom": 48, "magnetic_order": "none"}, "notes_on_the_results": {"notes": ["Within 1.5 eV of the Fermi level the density of states, per eV and atom and averaged over about 0.1 eV, is highest (1.41) at +0.80 eV. Within 1.5 eV of the Fermi level it is lowest (0.40) at −0.85 eV."]}, "run_times": {"this_property": ["Our DFT code, r²SCAN single point with density of states (18 atoms, 120 k-points, 630-point k-mesh for the density of states): 1.8 min on 16 vCPUs (Intel Xeon)."]}}